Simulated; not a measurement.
{"formula": "Pb2O(OH)I", "space_group": "C2/m", "property": "refractive index and optical absorption", "method": {"name": "r²SCAN with spin–orbit coupling, by independent particles, with the shift that would give HSE06's gap without the coupling, and without excitons, local fields or phonons", "program": "dft", "known_error": "In our tests it missed 15 measured gaps of compounds of Tl, Pb or Bi by 0.4 eV on average, mostly too low, and eight refractive indices were 4% too high."}, "notes": ["Each transition is smeared by 0.1 eV, which limits how well an onset is placed.", "Local fields would lower the index and the absorption most for light polarised perpendicular to its chains.", "In our tests on five halides of Tl or Pb, HSE06's gap with the coupling was 0.4 to 1.0 eV narrower than the measured one.", "The remaining notes are on the crystal's structure and ground state.", "The gap in r²SCAN+rVV10 is typically 20 to 30% too narrow, by our tests.", "With spin–orbit coupling a gap in r²SCAN+rVV10 is usually too narrow, so it needn't be nearer the real one than the gap without."], "caution": "The crystal's structure or ground state is in some doubt; see the notes after the results.", "values": {"refractive_index_at_long_wavelengths": 2.19, "electronic_permittivity": 4.8, "refractive_index_at_589_nm": 2.35, "refractive_index_at_589_nm_by_polarisation": {"along b": 2.1, "perpendicular to the ab plane": 2.4, "along a": 2.52}, "birefringence_at_long_wavelengths": 0.306, "birefringence_at_589_nm": 0.419, "abbe_number": null, "onset_of_direct_absorption_at_1_per_μm_eV": 2.82, "onset_above_band_gap_eV": 0.29, "onset_of_direct_absorption_at_10_per_μm_eV": 3.23, "direct_absorption_at_589_nm_per_μm": 0, "efficiency_of_an_ideal_solar_cell_0.5_μm_thick_by_direct_absorption_percent": 7.6}, "structure": {"cell": {"a": 15.592, "b": 4.112, "c": 9.867, "beta": 109.09}, "sites": [["Pb", "4i", 0.1657, 0, 0.0479], ["Pb", "4i", 0.176, 0, 0.6501], ["O", "4i", 0.2429, 0, 0.3289], ["O", "4i", 0.2482, 0, 0.8898], ["H", "4i", 0.1839, 0, 0.3429], ["I", "4i", 0.0115, 0, 0.2737]], "relaxed_in": "r²SCAN+rVV10", "starting_structure": "a calculated one from the Materials Project"}, "ground_state": {"method": "r²SCAN+rVV10", "program": "dft", "energy_above_hull_meV_per_atom": 116, "magnetic_order": "none"}, "notes_on_the_results": {"notes": ["Every transition is moved up by 0.54 eV, which without the coupling would make the least direct gap 2.89 eV, as in HSE06. The coupling narrows r²SCAN's least direct gap by 0.32 eV, to 2.03 eV, which the shift makes 2.56 eV. It narrows r²SCAN's band gap by 0.34 eV, and the same change turns the 2.87 eV in HSE06 into 2.53 eV.", "Some polarisation reaches 1 per μm at 2.67 eV, and at 2.91 eV all of them do, a spread of 0.24 eV. The first polarisation lies at 9° from a and the last along b, 90° apart.", "Up to 10 eV, the mean ε₂, smoothed, has peaks of 4.8 at 4.1 eV and 6.3 at 5.6 eV.", "The mean index rises by 0.1655 from 656 to 486 nm, for an Abbe number of 8.2, which doesn't count, since the crystal absorbs at or near those wavelengths.", "Sunlight (AM1.5G) offers 5.9 mA/cm² above the band gap of 2.53 eV, of which a film 500 nm thick on a mirror, with no reflection at its front, absorbs 3.7. With only the radiative loss of a perfect absorber with that gap, a film's efficiency would be 7.6%.", "Without the coupling, by the same functional and shift, absorption would reach 1 per μm at 3.20 eV, which is 0.33 eV above its band gap of 2.87 eV; the spread between polarisations would be 0.23 eV; the index at 589 nm would be 2.25; the Abbe number would be 12.8; a film's efficiency would be 2.9%.", "The remaining notes are on the crystal's structure and ground state.", "Started from a learned potential's guess instead, DFT relaxes the crystal into another form, with space group C2/m and 25.16 Å³ per atom, which is 6 meV per atom lower, and which the energy above the hull doesn't count."]}, "run_times": {"this_property": ["r²SCAN single point, 2 runs (12 atoms): 9 s (36 k-points) and 18 s (135 k-points) on 4 vCPUs (AMD EPYC).", "r²SCAN single point with band energies (12 atoms, 36 k-points, bands at 86 k-points): 14 s on 16 vCPUs (AMD EPYC).", "r²SCAN single point with band energies (12 atoms, 36 k-points, bands at 38 k-points): 14 s on 4 vCPUs (AMD EPYC).", "HSE06 single point with band energies (12 atoms, 36 k-points, bands at 5 k-points): 26 s on 16 vCPUs (AMD EPYC).", "r²SCAN+SOC single point with band energies (12 atoms, 36 k-points, with a search for the band edges over many further k-points): 13 s on 16 vCPUs (AMD EPYC).", "r²SCAN+SOC single point with independent-particle optics (12 atoms, 36 k-points, 972-point k-mesh for the optics, 110 empty bands): 31 min on 16 vCPUs (AMD EPYC).", "r²SCAN single point with independent-particle optics (12 atoms, 36 k-points, 972-point k-mesh for the optics, 55 empty bands): 2.0 min on 16 vCPUs (AMD EPYC).", "r²SCAN single point with independent-particle optics (12 atoms, 60 k-points, 55 empty bands): 10 min on 4 vCPUs (AMD EPYC).", "Together these used 9.8 vCPU-hours."]}}